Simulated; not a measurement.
{"film": "amorphous ZrSiO₄", "guest": "W", "method": "Plane-wave PAW DFT in our DFT code, at Γ, in fixed periodic cells with one added atom of the guest. Many starts were proposed by a learned potential, and r²SCAN found every structure here, with a cutoff of 330 eV, coarse grids and a held total spin. Energies are single points at those structures, with a free spin and the program's search for lower electronic states, in r²SCAN, r²SCAN+rVV10 and PBEsol at 570 eV, and in HSE06 and DD-PBE0 at 510 eV. (The cutoffs are smooth, and the program's warnings quote their upper ends, 10% higher.) Another method may prefer another site, spin or path than r²SCAN's. DD-PBE0 is PBE0 with 1/ε∞ of exact exchange, here 0.3. A full shell with a wide gap was tested for a magnetic state only in r²SCAN. There is no spin–orbit coupling, and no thermal or zero-point term. A cell's highest filled and lowest empty Kohn–Sham levels are given where they lie at the guest, shifted for its images, which can put them outside the gap.", "cells": "The film is modelled by 6 periodic cells, with no surface, which were chosen from 8 for a low energy, a wide gap and few dangling bonds. First the learned potential PET-MAD-S 1.6 quenched them from the melt at a median rate of about 70 K/ps, with springs to keep hot anions from pairing. r²SCAN, in an earlier build of our DFT code, then aged each by keeping whichever of over 100 local disturbances lowered it, and r²SCAN+rVV10 relaxed it to zero stress. This record uses 2 of them.", "check_against_measurements": "We found no measured energy of solution or charge level to check these against. Ten ions' bonds in silica, two silicate glasses and As₂Se₃ were a mean of 3.7% from those in X-ray absorption, and mostly too long, which missed our mark of 3%. The measured ions have compensating charges nearby, which these lack, and six are in a glass of another composition.", "known_errors": "Cells scatter by a median 0.14 eV, and in 10 trials another seed's first search moved the stablest energy by a mean of 0.15 eV (each about 6% of a typical one), and at worst by 0.65 eV. In cells four times as large, 9 energies at charge +1 moved by a mean of 0.02 eV (about 1%), 16 at +2 by 0.10 eV (2%), and 10 at higher charges by 0.25 eV (5%), and at worst by 0.53 eV. About a tenth of charged sites have a potential that is centred away from the guest, and can be further off. VASP's r²SCAN, at the same structures, differed from 21 energies of solution by a mean of 0.04 eV (1.5%). A search twice as hard found a site over 0.1 eV lower for 16 of 81 charges, and ended that much higher for 3. Real films have rarer and deeper sites, and other defects, than a few small cells do, and their density may differ.", "film_alone": {"atoms_in_a_cell": {"O": 72, "Si": 18, "Zr": 18}, "density_g_per_cm3": 3.84, "r²SCAN_permittivity_at_Γ_as_a_median_of_three_cells": {"static": 10.43, "optical": 3.29}, "gap_at_Γ_eV": {"r²SCAN": 4.34, "r²SCAN+rVV10": 4.32, "PBEsol": 3.81, "HSE06": 5.51, "DD-PBE0": 6.78}}, "definitions": "An energy of solution is that of moving one atom from its own crystal (bcc W, relaxed in each semilocal method on a dense mesh), or from the vacuum, to the lowest site found in a cell. Any electrons go to or from the middle of that method's gap. A real contact sets another Fermi level, and each eV higher adds the charge × 1 eV, so a negative energy needn't mean that the metal dissolves. A charge is the whole cell's, and needn't be the guest's oxidation state. Its images are corrected by Kumagai and Oba's scheme. Charges from 0 to +5 were tried. A learned potential relaxed over 100 starts in a cell, in its voids and its bonds, and at each charge r²SCAN relaxed the lowest few and some others. In cell 1 r²SCAN also started from low sites found there for Ta, Al and Ir. In cell 2 r²SCAN also started from low sites found there for Au, Ti, Zn and Ga. The guest replaces no atom, so a slow reaction with the film could end lower. A charge has values only if r²SCAN leaves no loose electron, hole or spin in the film in at least half of the cells, though the film's own bonds may take up or give a pair of electrons. A level under 0 or over the gap lies in a band. Two of the film's atoms count as bonded up to 0.33 Å over their covalent radii's sum, unless both are Si, Ge, B or P and they share two or more N, O or C neighbours. A bond is listed as broken or made only if their distance also changes by over 0.5 Å, and a metal's contacts with metals, Si or Ge aren't listed.", "stablest_charge_at_mid-gap": {"r²SCAN": "+3", "r²SCAN+rVV10": "+3", "PBEsol": "+3", "HSE06": "+4", "DD-PBE0": "+4"}, "its_mean_energy_of_solution_eV": {"from_its_crystal": {"r²SCAN": 1.35, "r²SCAN+rVV10": 1.3, "PBEsol": 1.48}, "from_the_free_atom": {"r²SCAN": -6.58, "r²SCAN+rVV10": -7.05, "PBEsol": -7.67, "HSE06": -7.11, "DD-PBE0": -7.32}}, "references'_moments_μB": {"the_free_atom": 6.0}, "mean_charge_levels_over_the_valence_edge_eV": {"r²SCAN": {"+5/+4": 1.49, "+4/+3": 2.17, "+3/+2": 2.92, "+2/+1": 3.17, "+1/0": 3.37}, "r²SCAN+rVV10": {"+5/+4": 1.51, "+4/+3": 2.16, "+3/+2": 2.86, "+2/+1": 3.16, "+1/0": 3.36}, "PBEsol": {"+5/+4": 1.2, "+4/+3": 1.88, "+3/+2": 2.56, "+2/+1": 2.87, "+1/0": 3.02}, "HSE06": {"+5/+4": 1.98, "+4/+3": 3.0, "+3/+2": 3.82, "+2/+1": 4.07, "+1/0": 4.22}, "DD-PBE0": {"+5/+4": 2.59, "+4/+3": 3.71, "+3/+2": 4.53, "+2/+1": 4.79, "+1/0": 4.98}}, "methods_agree_on": {"the_stablest_charge": false, "the_sign_from_its_crystal": true, "the_sign_from_the_free_atom": true}, "by_charge": {"0": {"mean_from_its_crystal_eV": {"r²SCAN": 4.3, "r²SCAN+rVV10": 4.2, "PBEsol": 4.21}, "mean_from_the_free_atom_eV": {"r²SCAN": -3.63, "r²SCAN+rVV10": -4.15, "PBEsol": -4.94, "HSE06": -3.03, "DD-PBE0": -2.87}, "r²SCAN_lowest_sites": {"cell 1": {"from_its_crystal_eV": 3.97, "film's_bonds_changed": {"broken": {"Zr–O": 1}, "made": {"Zr–O": 4}}, "neighbours_Å": "O 1.82, O 2.00, O 2.14, Zr 2.67", "guest's_Bader_charge_e": 0.79, "cell's_moment_μB": 0, "highest_filled_level": {"over_the_film's_valence_edge_eV": 2.41, "share_on_the_guest": 0.47}, "lowest_empty_level": {"over_the_film's_valence_edge_eV": 4.05, "share_on_the_guest": 0.41}, "atoms_within_3.6_Å_of_the_guest_xyz": "O -0.70 1.25 -1.12; O 1.65 -0.19 1.12; O -0.29 -1.58 1.41; Zr -2.15 -0.20 1.57; Zr -0.57 2.66 0.56; Zr -1.12 -2.63 -0.25; O -0.81 -1.95 -2.10; Si 2.82 0.93 1.23; Zr 1.75 -2.33 1.47; O 2.15 2.41 0.99; O -3.02 -1.83 0.58"}, "cell 2": {"film's_bonds_changed": {"broken": {"Zr–O": 2, "Si–O": 1}, "made": {"Zr–O": 2}}, "guest's_Bader_charge_e": 1.1, "cell's_moment_μB": 0, "highest_filled_level": {"over_the_film's_valence_edge_eV": 2.64, "share_on_the_guest": 0.61}}}}, "+1": {"mean_from_its_crystal_eV": {"r²SCAN": 3.1, "r²SCAN+rVV10": 3.0, "PBEsol": 3.09}, "mean_from_the_free_atom_eV": {"r²SCAN": -4.83, "r²SCAN+rVV10": -5.35, "PBEsol": -6.05, "HSE06": -4.49, "DD-PBE0": -4.46}, "r²SCAN_lowest_sites": {"cell 1": {"from_its_crystal_eV": 2.6, "charge_correction_in_that_eV": 0.08, "film's_bonds_changed": {"broken": {"Zr–O": 11}, "made": {"Zr–O": 10, "Si–O": 1}}, "guest's_Bader_charge_e": 1.69, "cell's_moment_μB": 1.0, "highest_filled_level": {"over_the_film's_valence_edge_eV": 3.06, "share_on_the_guest": 0.5}, "atoms_within_3.6_Å_of_the_guest_xyz": "O 0.52 1.63 -0.71; O 0.89 -1.18 -1.27; O -1.39 -1.28 0.75; O 0.77 -1.50 1.45; O -0.71 1.27 1.69; Zr -2.76 -0.53 -0.51; Zr -1.41 2.57 0.07; Si -0.61 -2.41 1.62; O 2.65 0.02 1.54; Si 1.87 -0.89 2.59; Si 0.89 -2.46 -2.22; Si -0.26 1.30 3.23; O -2.87 1.61 -1.29"}, "cell 2": {"charge_correction_in_that_eV": 0.08, "film's_bonds_changed": {"broken": {"Zr–O": 12, "Si–O": 1}, "made": {"Zr–O": 10, "Si–O": 1}}, "guest's_Bader_charge_e": 1.34, "cell's_moment_μB": 1.0, "guest's_Hirshfeld_moment_μB": 0.54, "highest_filled_level": {"over_the_film's_valence_edge_eV": 2.41, "share_on_the_guest": 0.43}, "lowest_empty_level": {"over_the_film's_valence_edge_eV": 3.64, "share_on_the_guest": 0.35}, "atoms_within_3.6_Å_of_the_guest_xyz": "O -0.79 -0.65 1.49; O 0.06 2.01 0.27; O -0.32 -1.36 -1.55; O -0.96 1.09 -1.74; Zr 2.38 -0.66 1.06; Si -1.01 2.50 -0.93; O -2.88 -0.82 -0.72; Zr 1.93 2.43 1.18; Zr -2.26 -0.35 -2.54; Si 0.39 -2.61 -2.38"}}}, "+2": {"mean_from_its_crystal_eV": {"r²SCAN": 2.1, "r²SCAN+rVV10": 2.01, "PBEsol": 2.13}, "mean_from_the_free_atom_eV": {"r²SCAN": -5.83, "r²SCAN+rVV10": -6.35, "PBEsol": -7.02, "HSE06": -5.8, "DD-PBE0": -5.86}, "r²SCAN_lowest_sites": {"cell 1": {"from_its_crystal_eV": 1.37, "charge_correction_in_that_eV": 0.42, "film's_bonds_changed": {"broken": {"Zr–O": 11}, "made": {"Zr–O": 10, "Si–O": 1}}, "guest's_Bader_charge_e": 1.72, "cell's_moment_μB": 0, "highest_filled_level": {"over_the_film's_valence_edge_eV": 2.69, "share_on_the_guest": 0.51}, "atoms_within_3.6_Å_of_the_guest_xyz": "O 0.49 1.66 -0.70; O 0.87 -1.17 -1.29; O -1.38 -1.27 0.75; O 0.77 -1.54 1.42; O -0.68 1.31 1.70; Zr -2.77 -0.55 -0.51; Zr -1.42 2.55 0.08; Si -0.61 -2.45 1.58; O 2.62 0.02 1.55; Si 1.85 -0.91 2.58; Si 0.86 -2.45 -2.24; Si -0.25 1.27 3.25; O -2.86 1.62 -1.27"}, "cell 2": {"charge_correction_in_that_eV": 0.59, "film's_bonds_changed": {"broken": {"Zr–O": 1}, "made": {"Zr–O": 1}}, "guest's_Bader_charge_e": 1.65, "cell's_moment_μB": 2.0, "guest's_Hirshfeld_moment_μB": 1.39, "highest_filled_level": {"over_the_film's_valence_edge_eV": 2.07, "share_on_the_guest": 0.61}, "atoms_within_3.6_Å_of_the_guest_xyz": "O 1.86 0.70 0.33; O -1.89 0.19 -0.99; O 0.26 1.79 -1.17; O 0.14 0.56 2.10; O -1.28 -1.69 0.52; O 0.49 -0.58 -2.07; Zr 0.42 2.49 0.93; Si -2.52 -1.22 -0.46; Zr -0.89 1.02 -2.73; Zr 2.18 -0.07 2.30; O 2.16 -2.25 -1.02; Si 1.15 -2.07 -2.31; Zr 2.47 1.70 -1.46"}}}, "+3": {"mean_from_its_crystal_eV": {"r²SCAN": 1.35, "r²SCAN+rVV10": 1.3, "PBEsol": 1.48}, "mean_from_the_free_atom_eV": {"r²SCAN": -6.58, "r²SCAN+rVV10": -7.05, "PBEsol": -7.67, "HSE06": -6.87, "DD-PBE0": -7.0}, "r²SCAN_lowest_sites": {"cell 1": {"from_its_crystal_eV": 0.63, "charge_correction_in_that_eV": 1.09, "film's_bonds_changed": {"broken": {"Zr–O": 11}, "made": {"Zr–O": 10, "Si–O": 1}}, "guest's_Bader_charge_e": 2.03, "cell's_moment_μB": 1.0, "guest's_Hirshfeld_moment_μB": 0.74, "highest_filled_level": {"over_the_film's_valence_edge_eV": 1.54, "share_on_the_guest": 0.58}, "lowest_empty_level": {"over_the_film's_valence_edge_eV": 3.13, "share_on_the_guest": 0.41}, "atoms_within_3.6_Å_of_the_guest_xyz": "O 0.39 1.66 -0.67; O 0.74 -1.13 -1.34; O -1.42 -1.34 0.57; O 0.66 -1.52 1.41; O -0.82 1.24 1.63; O 2.40 0.12 1.51; Si -0.71 -2.47 1.53; Zr -2.91 -0.58 -0.52; Zr -1.54 2.62 0.04; Si 1.73 -0.87 2.58; Si 0.74 -2.43 -2.30; Si -0.39 1.26 3.20; O 0.49 -0.11 3.55"}, "cell 2": {"charge_correction_in_that_eV": 1.21, "film's_bonds_changed": {"broken": {"Zr–O": 6, "Si–O": 1}, "made": {"Zr–O": 3, "Si–O": 1}}, "guest's_Bader_charge_e": 2.06, "cell's_moment_μB": 1.0, "guest's_Hirshfeld_moment_μB": 0.78, "highest_filled_level": {"over_the_film's_valence_edge_eV": 1.79, "share_on_the_guest": 0.6}, "lowest_empty_level": {"over_the_film's_valence_edge_eV": 3.25, "share_on_the_guest": 0.38}}}}, "+4": {"mean_from_its_crystal_eV": {"r²SCAN": 1.35, "r²SCAN+rVV10": 1.3, "PBEsol": 1.5}, "mean_from_the_free_atom_eV": {"r²SCAN": -6.58, "r²SCAN+rVV10": -7.05, "PBEsol": -7.64, "HSE06": -7.11, "DD-PBE0": -7.32}, "r²SCAN_lowest_sites": {"cell 1": {"from_its_crystal_eV": 0.59, "charge_correction_in_that_eV": 1.81, "film's_bonds_changed": {"broken": {"Zr–O": 10}, "made": {"Zr–O": 9, "Si–O": 1}}, "neighbours_Å": "O 1.85, O 1.90, O 2.00, O 2.01, O 2.14", "guest's_Bader_charge_e": 2.45, "cell's_moment_μB": 2.0, "guest's_Hirshfeld_moment_μB": 1.49, "highest_filled_level": {"over_the_film's_valence_edge_eV": 1.5, "share_on_the_guest": 0.6}, "atoms_within_3.6_Å_of_the_guest_xyz": "O -0.98 -0.32 1.54; O 0.28 -1.71 -0.78; O 1.80 -0.42 0.76; O 0.31 1.80 -0.85; O -1.82 0.62 -0.95; Si -0.85 1.48 -2.04; O -0.16 0.39 -3.00; Si -0.88 -2.78 -1.14; Si 2.25 -1.69 1.75; Si -1.45 0.01 3.04; O -2.00 -2.75 -0.01"}, "cell 2": {"charge_correction_in_that_eV": 2.13, "film's_bonds_changed": {"broken": {"Zr–O": 6, "Si–O": 1}, "made": {"Zr–O": 3, "Si–O": 1}}, "neighbours_Å": "O 1.79, O 1.81, O 1.99, O 2.04, O 2.44", "guest's_Bader_charge_e": 2.39, "cell's_moment_μB": 0, "highest_filled_level": {"over_the_film's_valence_edge_eV": 0.19, "share_on_the_guest": 0.52}, "lowest_empty_level": {"over_the_film's_valence_edge_eV": 2.12, "share_on_the_guest": 0.57}}}}}, "doubts": ["The cells are too small for a higher charge, which may be stabler.", "Some of these results are doubtful; see the notes after them."], "notes_on_the_results": {"doubts": ["At charge 0 in cell 1, the program questions the state or energy in DD-PBE0 (unconfirmed_nonmagnetic_state).", "At charge 0 in cell 2, the program questions the state or energy in HSE06 and DD-PBE0 (unconfirmed_nonmagnetic_state).", "At charge +1 in cell 1, in r²SCAN, r²SCAN+rVV10 and DD-PBE0, an electron lies in the film, away from the guest.", "At charge +1 in cell 1, in PBEsol and HSE06, much of the spin lies in the film, away from the guest.", "At charge +4 in cell 2, the program questions the state or energy in HSE06 and DD-PBE0 (unconfirmed_nonmagnetic_state)."]}, "run_times": ["the guest's starting places, by geometry alone, 2 runs: 7 s each on 4 vCPUs (Intel Xeon).", "relaxations with a learned potential, and not DFT, 24 runs (109 atoms): 5 to 26 s each on one shared H100.", "relaxations at each charge, in r²SCAN at the searches' cutoff, in our DFT code, 2 runs (109 atoms): 305 to 413 s each on one H100.", "relaxations at each charge, in r²SCAN at the searches' cutoff, in our DFT code, 14 runs (109 atoms): 431 to 3,753 s each on 4 vCPUs (AMD EPYC, AMD EPYC 9755).", "relaxations of the film with the guest taken out, in r²SCAN at the searches' cutoff, in our DFT code, 3 runs (108 atoms): 304 to 865 s each on 4 vCPUs (AMD EPYC, AMD EPYC 9755, Intel Xeon).", "single points in r²SCAN, with the search for lower states, in our DFT code, 3 runs (108 atoms): 212 to 474 s each on 8 vCPUs (AMD EPYC 9755).", "single points in r²SCAN, then r²SCAN+rVV10, then PBEsol, with the search for lower states, in our DFT code, 14 runs (108 to 109 atoms): 109 to 562 s each on 8 vCPUs (AMD EPYC, AMD EPYC 9755).", "single points in HSE06, then DD-PBE0, with the search for lower states, in our DFT code, 2 runs (108 atoms): 16 to 18 s each on one H200.", "single points in HSE06, then DD-PBE0, with the search for lower states, in our DFT code, 12 runs (109 atoms): 29 to 73 s each on one H100.", "the free atom in r²SCAN, in our DFT code (1 atoms): 44 s on 8 vCPUs (AMD EPYC).", "the free atom in r²SCAN+rVV10, in our DFT code (1 atoms): 45 s on 8 vCPUs (AMD EPYC).", "the free atom in PBEsol, in our DFT code (1 atoms): 18 s on 8 vCPUs (AMD EPYC).", "the free atom in HSE06, in our DFT code (1 atoms): 46 s on 8 vCPUs (AMD EPYC).", "the free atom in DD-PBE0, in our DFT code (1 atoms): 104 s on 8 vCPUs (Intel Xeon).", "the guest's own crystal, relaxed in r²SCAN, in our DFT code (1 atoms): 10 s on 8 vCPUs (AMD EPYC).", "the guest's own crystal, relaxed in r²SCAN+rVV10, in our DFT code (1 atoms): 9 s on 8 vCPUs (AMD EPYC).", "the guest's own crystal, relaxed in PBEsol, in our DFT code (1 atoms): 8 s on 8 vCPUs (AMD EPYC)."]}